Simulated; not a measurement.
{"formula": "K8ThMo6O24", "space_group": "P-1", "property": "relaxed structure and formation energy", "method": {"name": "r²SCAN", "program": "our DFT code", "known_error": "On oxides and halides in our tests, it missed measured formation enthalpies by 0.07 eV per atom and volumes by 1% on average. Its competing phases and elements may have used any of our builds. Put on one zero, their energies agreed within 0.13 meV per atom in nine of ten, but about one magnetic run in fifty ended in another state."}, "notes": ["A learned potential took the relaxation's first steps, and DFT finished it. No distortion of lower symmetry was looked for, except any that an order of spins or orbitals brings, so the crystal may be unstable against one.", "The values with spin–orbit coupling rest on a further run, with no atom moved. All the others leave it out. In our tests on ThN and ThTe, the coupling raised the formation energy by 0.01 eV per atom in our DFT code, but by 0.06 and 0.03 in VASP.", "The hull is built from a list of measured and predicted phases of these elements, in the same method. Most of those were relaxed by a learned potential and then loosely by DFT, which in a few left the potential's cell as it was.", "In our tests the cohesive energies of 22 transition metals missed by 0.4 eV per atom on average, and a compound carries its elements' errors in proportion.", "In our tests the cohesive energies of Th to Cm missed by up to 1 eV per atom.", "A label such as K1 counts that element's sites, in the structure's order.", "The formation energy is relative to bcc K, fcc Th, bcc Mo and O₂ molecules.", "Our list of phases has no other structure of this formula, so none was compared.", "Thorium has no stable isotope, so this crystal is radioactive.", "In a wide-gap oxide of Ti, V, Nb, Ta, Mo or W, the gap in r²SCAN is typically 0 to 15% below the measured edge of absorption, by our tests."], "values": {"formation_energy_eV_per_atom": -2.421, "energy_above_hull_meV_per_atom": 2, "cohesive_energy_eV_per_atom": 5.36, "band_gap_eV": 4.42, "gap_is_direct": true, "least_direct_gap_eV": 4.42, "density_g_per_cm3": 3.84, "volume_Å3_per_atom": 16.7, "magnetic_order": "none", "formation_energy_with_spin_orbit_eV_per_atom": -2.421, "band_gap_with_spin_orbit_eV": 4.42, "least_direct_gap_with_spin_orbit_eV": 4.42, "dimensions_of_bonding": 3, "is_polar": false, "nearest_neighbours_Å": {"Mo–O": 1.74, "Th–O": 2.32, "K–O": 2.62}, "neighbours": {"K1, K2, K6, K7 and K8": "10 O at 2.62 to 3.54 Å [more O from 3.78 Å]", "K3": "9 O at 2.74 to 3.38 Å [1 more O at 3.60 Å]", "K4": "10 O at 2.62 to 3.58 Å", "K5": "9 O (8 at 2.66 to 3.10 and 1 at 3.51 Å) [1 more O at 3.81 Å]", "Th": "8 O at 2.32 to 2.56 Å [ThO₈ square antiprism]", "Mo1, Mo2, Mo3, Mo4, Mo5 and Mo6": "4 O at 1.74 to 1.83 Å [MoO₄ tetrahedron, angles 95 to 117°]", "O1, O2, O5, O6, O8, O9, O11, O12, O19 and O23": "1 Mo at 1.75 to 1.76 Å and 4 K at 2.72 to 3.20 Å", "O3 and O13": "1 Mo at 1.74 to 1.76 Å and 3 K (1 at 2.62 to 2.66 and 2 at 3.05 to 3.38 Å)", "O4 and O17": "1 Mo at 1.80 Å, 1 Th at 2.55 to 2.56 Å and 1 K at 2.74 to 2.76 Å", "O7 and O16": "1 Mo at 1.80 Å, 1 Th at 2.49 Å and 3 K (1 at 2.67 to 2.69 and 2 at 3.15 to 3.37 Å)", "O10 and O22": "1 Mo at 1.83 Å, 1 Th at 2.40 Å and 3 K at 2.90 to 3.40 Å", "O14": "1 Mo at 1.82 Å, 1 Th at 2.32 Å and 2 K at 3.23 and 3.51 Å", "O15": "1 Mo at 1.75 Å and 3 K (1 at 2.62, 1 at 3.02 and 1 at 3.40 Å)", "O18": "1 Mo at 1.75 Å and 2 K at 2.69 and 2.88 Å", "O20": "1 Mo at 1.75 Å and 4 K (3 at 2.74 to 2.83 and 1 at 3.44 Å)", "O21": "1 Mo at 1.75 Å and 4 K (2 at 2.75 to 2.79 and 2 at 3.16 to 3.45 Å)", "O24": "1 Mo at 1.82 Å, 1 Th at 2.33 Å and 3 K (1 at 3.53, 1 at 3.54 and 1 at 3.58 Å)"}, "shortest_distances_of_other_pairs_Å": {"Th–Mo": 3.36, "K–K": 3.54, "K–Mo": 3.57}, "lowest_mixture_of_other_formulas": [{"formula": "K4ThMo4O16", "space_group": "I4_1/a", "share_of_atoms": 0.641, "formation_energy_eV_per_atom": -2.502, "structure_is_from": "the Materials Project"}, {"formula": "K2MoO4", "space_group": "C2/m", "share_of_atoms": 0.359, "formation_energy_eV_per_atom": -2.282, "structure_is_from": "the Materials Project"}], "energy_above_that_mixture_meV_per_atom": 2}, "measured": ["Measured at 293 K: a = 10.255 Å, b = 10.260 Å, c = 14.466 Å, α = 75.87°, β = 83.19° and γ = 61.56° (Acta Crystallographica C, 1993; COD 2001703). The relaxed volume is 0.3% larger. In the measured cell, the relaxed fractional coordinates put every atom within 0.13 Å of its measured place.", "Measured: volume 16.64 Å³/atom (293 K, diffraction)."], "structure": {"cell": {"a": 10.254, "b": 10.264, "c": 14.49, "alpha": 75.76, "beta": 83.06, "gamma": 61.76}, "sites": [["K", "2i", 0.0053, 0.1436, 0.0447], ["K", "2i", 0.0099, 0.3458, 0.4591], ["K", "2i", 0.0202, 0.7476, 0.2471], ["K", "2i", 0.3105, 0.7046, 0.4521], ["K", "2i", 0.3241, 0.4867, 0.0496], ["K", "2i", 0.3274, 0.1804, 0.9582], ["K", "2i", 0.3319, 0.0764, 0.252], ["K", "2i", 0.3352, 0.9917, 0.5517], ["Th", "2i", 0.3057, 0.5687, 0.7495], ["Mo", "2i", -0.0014, 0.9482, 0.6483], ["Mo", "2i", 0.0015, 0.5516, 0.8543], ["Mo", "2i", 0.3258, 0.3872, 0.3436], ["Mo", "2i", 0.331, 0.8937, 0.8448], ["Mo", "2i", 0.3354, 0.2988, 0.6437], ["Mo", "2i", 0.3496, 0.7714, 0.1445], ["O", "2i", 0.003, 0.1213, 0.6045], ["O", "2i", 0.0041, 0.3757, 0.8956], ["O", "2i", 0.0386, 0.073, 0.2298], ["O", "2i", 0.0489, 0.5944, 0.7304], ["O", "2i", 0.1445, 0.0486, 0.4092], ["O", "2i", 0.1538, 0.3051, 0.1039], ["O", "2i", 0.1648, 0.5381, 0.8985], ["O", "2i", 0.1758, 0.3014, 0.611], ["O", "2i", 0.1764, 0.0252, 0.8962], ["O", "2i", 0.179, 0.793, 0.6294], ["O", "2i", 0.1942, 0.5168, 0.408], ["O", "2i", 0.2017, 0.787, 0.0851], ["O", "2i", 0.2499, 0.4279, 0.2315], ["O", "2i", 0.2969, 0.7404, 0.832], ["O", "2i", 0.3077, 0.7525, 0.266], ["O", "2i", 0.3262, 0.4826, 0.5995], ["O", "2i", 0.3421, 0.3002, 0.7672], ["O", "2i", 0.3648, 0.9895, 0.7341], ["O", "2i", 0.3538, 0.2052, 0.4019], ["O", "2i", 0.3741, 0.934, 0.1029], ["O", "2i", 0.4875, 0.8194, 0.9157], ["O", "2i", 0.4869, 0.4038, 0.8708], ["O", "2i", 0.4968, 0.1661, 0.5985], ["O", "2i", 0.5003, 0.3959, 0.3336]], "relaxed_in": "r²SCAN", "before_relaxation": {"source": "a measured one from the Crystallography Open Database", "space_group": "P-1", "cell": {"a": 10.255, "b": 10.26, "c": 14.466, "alpha": 75.87, "beta": 83.19, "gamma": 61.56}, "sites": [["K", "2i", 0.0061, 0.1441, 0.0448], ["K", "2i", 0.0081, 0.3473, 0.4576], ["K", "2i", 0.0135, 0.7499, 0.248], ["K", "2i", 0.3162, 0.7007, 0.4533], ["K", "2i", 0.328, 0.4853, 0.0501], ["K", "2i", 0.3295, 0.1799, 0.9577], ["K", "2i", 0.3319, 0.0769, 0.2513], ["K", "2i", 0.3344, 0.9915, 0.5506], ["Th", "2i", 0.3084, 0.5671, 0.7493], ["Mo", "2i", 0.0009, 0.9477, 0.6483], ["Mo", "2i", 0.0048, 0.5504, 0.8545], ["Mo", "2i", 0.3272, 0.3875, 0.3442], ["Mo", "2i", 0.3309, 0.8929, 0.8442], ["Mo", "2i", 0.3347, 0.2975, 0.6441], ["Mo", "2i", 0.3463, 0.7733, 0.1458], ["O", "2i", 0.007, 0.118, 0.6035], ["O", "2i", 0.008, 0.375, 0.8958], ["O", "2i", 0.032, 0.07, 0.2318], ["O", "2i", 0.051, 0.594, 0.7311], ["O", "2i", 0.143, 0.047, 0.4071], ["O", "2i", 0.152, 0.309, 0.1036], ["O", "2i", 0.168, 0.539, 0.8979], ["O", "2i", 0.175, 0.307, 0.6089], ["O", "2i", 0.177, 0.022, 0.8952], ["O", "2i", 0.179, 0.791, 0.6285], ["O", "2i", 0.192, 0.516, 0.4052], ["O", "2i", 0.199, 0.784, 0.0901], ["O", "2i", 0.255, 0.429, 0.2328], ["O", "2i", 0.306, 0.735, 0.8312], ["O", "2i", 0.311, 0.755, 0.2677], ["O", "2i", 0.331, 0.477, 0.6004], ["O", "2i", 0.337, 0.3, 0.7655], ["O", "2i", 0.351, 0.996, 0.734], ["O", "2i", 0.357, 0.205, 0.4014], ["O", "2i", 0.368, 0.936, 0.1016], ["O", "2i", 0.489, 0.827, 0.91], ["O", "2i", 0.49, 0.4, 0.8695], ["O", "2i", 0.495, 0.162, 0.5993], ["O", "2i", 0.5, 0.397, 0.338]]}}, "notes_on_the_results": {"notes": ["Through its 8 O, Th shares edges with 2 Mo, and corners with 4 Mo. Through their 4 O, Mo1, Mo3, Mo4 and Mo6 each share a corner with 1 Th. Through their 4 O, Mo2 and Mo5 each share an edge with 1 Th. That count leaves out K.", "The relaxed crystal is itself among the listed phases, one from the Materials Project, and the Materials Project or the COD lists a sample in its space group.", "No moments survive from a start with parallel spins.", "The band gap is direct, at the zone-boundary point k = (0.5, 0.5, 0). The valence bands are as high at a point near k = (0.25, −0.25, 0), to within 0.01 eV. Here k is in the reciprocal axes of the conventional cell."]}, "run_times": {"relaxation_and_ground_state": ["The learned potential PET-MAD, first guess at the structure, which DFT may not use (78 atoms): 35 s on 4 vCPUs (AMD EPYC).", "Our DFT code, r²SCAN single point, 3 runs (78 atoms): from 14 s (8 k-points) to 38 s (32 k-points) on 16 vCPUs (AMD EPYC), summing to 89 s.", "Our DFT code, r²SCAN relaxation (78 atoms, 12 k-points, 6 steps): 48 s on 16 vCPUs (AMD EPYC).", "Our DFT code, r²SCAN single point with band energies, 2 runs (78 atoms, 12 k-points): 48 s (bands at 41 k-points) and 68 s (bands at 52 k-points) on 16 vCPUs (AMD EPYC).", "Our DFT code, r²SCAN+SOC single point with band energies (78 atoms, 8 k-points, bands at 13 k-points): 1.7 min on 16 vCPUs (AMD EPYC).", "Together these used 97 vCPU-minutes."]}}